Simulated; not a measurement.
{"formula": "Rb2Pt3US6", "space_group": "Fmmm", "property": "magnetic ordering temperature, exchange couplings and magnons", "method": {"name": "r²SCAN fit to collinear orders' energies, with a classical Monte Carlo", "program": "The DFT code and UppASD 6.0.2", "known_error": "Our tests had too few crystals with such spins to give its error."}, "notes": ["These values belong to the calculated collinear order, which may well not be the real one, and another order would have others.", "The couplings are from the energies of collinear orders, with the relaxed crystal held. 11 runs were made, in cells of up to 48 atoms. The k-meshes have 18 to 32 points.", "The Curie–Weiss temperature is much rougher than an ordering temperature, and can have the wrong sign where couplings compete.", "With the same couplings, quantum spins S would have mean-field and Curie–Weiss temperatures (S + 1)/S times as large as these classical ones.", "The remaining notes are on the crystal's structure and ground state.", "A partly filled 5f shell has several states in r²SCAN, and a calculation can end in one that is up to 0.1 eV per atom above the lowest, with another gap and another ranking of the magnetic orders.", "The ground state's moments on uranium are the spins alone, without the orbital moments that spin–orbit coupling brings. The real moments on uranium, and their order, may be quite different, or they may vanish.", "r²SCAN puts the filled 5f levels of uranium too high and the empty ones too low, so the real gap may be much wider than r²SCAN's.", "The ground state's two gaps alone don't show whether spin–orbit coupling has inverted the bands.", "With spin–orbit coupling a gap in r²SCAN is usually too narrow, unless the bands are inverted, so it needn't be nearer the real one than the gap without.", "r²SCAN can choose the wrong magnetic order, or give one to a crystal that really has none."], "caution": "Some of these results are doubtful; see the notes after them.", "structure": {"cell": {"a": 9.819, "b": 14.603, "c": 17.011}, "sites": [["Rb", "8f", 0.25, 0.25, 0.25], ["Rb", "8h", 0, 0.1868, 0], ["Pt", "8g", 0.3265, 0, 0], ["Pt", "16n", 0.1633, 0, 0.1609], ["U", "8i", 0, 0, 0.3333], ["S", "16m", 0, 0.1092, 0.2001], ["S", "32p", 0.1943, 0.1098, 0.3997]], "relaxed_in": "r²SCAN", "starting_structure": "a measured one from the Crystallography Open Database"}, "values": {"curie_temperature_K": null}, "ground_state": {"method": "r²SCAN", "program": "dft", "energy_above_hull_meV_per_atom": 0, "magnetic_order": "ferromagnetic", "kind_of_order_is_decided_in_this_method": false}, "notes_on_the_results": {"notes": ["The fit is too poor for any of the figures below to be given as a value. Such a misfit comes from couplings of more than two spins, from orbitals that are filled differently in different orders, or from longer couplings than could be fitted.", "They are fitted to E = −Σ J e·e over pairs of unit vectors, so a positive J favours parallel spins. There are 4 couplings, out to 8.8 Å, which take in those of longer bonds. Of the couplings, 3 are too small to tell from none, and taken as none. The fit misses the energies by 0.12 meV per spin, where those energies span 1.3 meV per spin. The spins are U 2.0 μB, by the orders' net moments. Spin–orbit coupling is left out, and the functional describes the f moments of U badly, so what follows may be far from the truth.", "The chief couplings in meV, each with the first atom's number of such neighbours: U–U +0.54 (2 at 5.67 Å).", "All of one atom's couplings add up to: U +1.07 meV.", "In the model this order is stable against every small turn, so no spiral, canting or other order lies lower.", "In a classical Monte Carlo (UppASD) it orders at 0.11 K, against 4.2 K in mean field. Its couplings of over a twentieth of the strongest join the spins only into chains. The Monte Carlo's figure then rests on what little holds the order together, and on the shape of the sample that was simulated, so it isn't given as a value. Whether and where the real crystal orders would also depend on quantum fluctuations and on the anisotropy, which is left out. The Curie–Weiss temperature is +4.2 K.", "Magnons, by UppASD's linear spin-wave theory without anisotropy: their band is 2.1 meV wide, and some spins twist almost freely, at least in one direction, so no stiffness is given for the long waves.", "The remaining notes are on the crystal's structure and ground state.", "The magnetic order is undecided, since the lowest states are too close to rank with confidence.", "The gap depends on the order: in r²SCAN and on the same k-points, another state, with opposed spins and no net moment, has a gap that is 0.06 eV wider."]}, "run_times": {"this_property": ["r²SCAN single point, 11 runs (spin-polarised): from 42 s (24 atoms, 32 k-points) to 4.3 min (48 atoms, 3×3×3 k-mesh) on 16 vCPUs (AMD EPYC), summing to 22 min.", "UppASD, classical Heisenberg Monte Carlo temperature scan with the model's ground state and spin waves (2 spins and 2 couplings per cell, supercells of some thousands of spins): 31 s on 16 vCPUs (AMD EPYC).", "Together these used 6.0 vCPU-hours."]}}